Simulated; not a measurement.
{"formula": "NaPdZr2F11", "space_group": "C2/m", "property": "electronic permittivity and Born charges", "method": {"name": "HSE06 perturbation theory, with the ions held, on the structure from r²SCAN, in its magnetic order and averaged over that order's domains", "program": "dft", "known_error": "In our tests of HSE06 on 15 magnetic insulators, beside four in which it gave no value or didn't finish, the electronic permittivity was typically 6% from the measured one, and no crystal's mean error was much over 10%, except in two compounds of Eu, whose values were 20 and 51% too high, but no tested crystal had a moment on a 4d or 5d metal."}, "notes": ["The indices and the reflectance, at normal incidence, hold well below the gap and above the vibrations, and the polarisability is by Clausius and Mossotti's relation. A single permittivity is a mean over directions, and the single index and the reflectance follow from the mean electronic permittivity. The principal indices are listed lowest first, and the birefringence is their spread.", "Tensors have x along a and y in the plane of a and b, and a Born tensor is that of the atom at its site's listed position, with a row for each direction of the field. An element's sites are numbered in the structure's order.", "The remaining notes are on the crystal's structure and ground state.", "r²SCAN can choose the wrong magnetic order, or give one to a crystal that really has none."], "caution": "Some of these results are doubtful; see the notes after them.", "values": {"electronic_permittivity": 2.24, "refractive_index": 1.5, "principal_refractive_indices": [1.489, 1.496, 1.506], "birefringence": 0.017, "reflectance_below_the_gap": 0.04, "electronic_polarisability_Å3_per_formula_unit": 15.7, "electronic_permittivity_tensor": [[2.22, 0, -0.01], [0, 2.27, 0], [-0.01, 0, 2.23]], "born_charges_e": [{"site": "Na", "mean": 1.19, "tensor": [[1.22, 0, 0.02], [0, 1.23, 0], [0.06, 0, 1.12]]}, {"site": "Pd", "mean": 2.5, "tensor": [[2.5, 0, 0.1], [0, 2.63, 0], [0.05, 0, 2.38]]}, {"site": "Zr", "mean": 4.79, "tensor": [[4.72, 0, -0.13], [0, 4.71, 0], [-0.09, 0, 4.94]]}, {"site": "F1", "mean": -1.24, "tensor": [[-0.95, 0, 0.86], [0, -0.67, 0], [0.77, 0, -2.11]]}, {"site": "F2", "mean": -1.2, "tensor": [[-0.83, 0, 0.52], [0, -0.97, 0], [0.58, 0, -1.79]]}, {"site": "F3", "mean": -1.26, "tensor": [[-2.22, 0, -0.8], [0, -0.58, 0], [-0.77, 0, -0.98]]}, {"site": "F4", "mean": -1.12, "tensor": [[-1.72, 0, -0.5], [0, -0.66, 0], [-0.54, 0, -0.97]]}, {"site": "F5", "mean": -1.22, "tensor": [[-0.66, -0.33, 0.21], [-0.27, -2.05, 0.62], [0.19, 0.59, -0.95]]}]}, "structure": {"cell": {"a": 9.29, "b": 6.86, "c": 7.857, "beta": 116.05}, "sites": [["Na", "2a", 0, 0, 0], ["Pd", "2c", 0, 0, 0.5], ["Zr", "4i", 0.4995, 0, 0.2308], ["F", "2d", 0, 0.5, 0.5], ["F", "4g", 0, 0.3316, 0], ["F", "4i", 0.2589, 0, 0.652], ["F", "4i", 0.265, 0, 0.1072], ["F", "8j", 0.0097, 0.2098, 0.2995]], "relaxed_in": "r²SCAN", "starting_structure": "a measured one from the Crystallography Open Database"}, "ground_state": {"method": "r²SCAN", "program": "dft", "energy_above_hull_meV_per_atom": 12, "magnetic_order": "antiferromagnetic"}, "notes_on_the_results": {"notes": ["The structure's stability wasn't tested in HSE06. In r²SCAN a vibration at Γ is imaginary, at 32i cm⁻¹.", "The remaining notes are on the crystal's structure and ground state.", "Without a U, the gap in r²SCAN of a compound with moments on an open d shell can be several times too narrow."]}, "run_times": {"this_property": ["HSE06 single point (30 atoms, 12 k-points, spin-polarised): 77 s on 16 vCPUs (Intel Xeon).", "HSE06 DFPT permittivity and Born charges with their ground state (30 atoms, 12 k-points, further k-points of its own for the field's response, spin-polarised): 8.8 min on 32 vCPUs (Intel Xeon).", "Together these used 5.0 vCPU-hours."]}}